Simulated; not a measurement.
{"property": "capture of carriers at a defect's level", "host": "β-Ga₂O₃", "formula": "Ga2O3", "space_group": "C2/m", "defect": "Al on a site of Ga next to a vacancy of Ga", "symbol": "Al_Ga–v_Ga", "level": "(-1/-2)", "lies_on": "site 1 of Ga's 2 kinds (4 O at a mean 1.84 Å in the crystal) and site 1 of Ga's 2 kinds (4 O at a mean 1.84 Å in the crystal)", "method": "Every value is calculated by DFT, and not measured, in our plane-wave PAW DFT code. Each is under its method's name: the screened hybrid HSE06; DD-r²SCAN, which is r²SCAN with a share of 1/ε∞ = 0.265 of unscreened exact exchange; the middle-range hybrid HISS; or plain r²SCAN, whose gap is too narrow. The cell has 170 sites, on r²SCAN's lattice, with one mean-value k-point and smooth cutoffs centred on 510 eV (HSE06 and HISS) and 540 eV (DD-r²SCAN and r²SCAN). Each charge's start came from a search of many sites, shapes and spins in r²SCAN and HSE06, on an earlier build, or from further HSE06 relaxations that bettered it. HSE06 relaxed those starts. To find two states that a downhill path joins, one charge's structure is then given the other charge and relaxed. Each method relaxed both states at those spins, and followed each along the line through the minima, with closed shells kept unpolarised. Lower electronic states were searched for at both minima's structures, and not at the other points. The points take a looser SCF tolerance than the default, which moved a test's energy by under 0.2 meV. Where the carrier leaves its orbital on the defect, the difference of the two curves is extended as a straight line. Levels have Kumagai and Oba's correction (Phys. Rev. B 89, 195205), and count from that method's own band edges. The ions beyond the cell are added, as a second vibration that a point charge displaces, to the relaxation energies, Huang–Rhys factors, light, barriers and cross-sections. Cross-sections follow Alkauskas, Yan and Van de Walle (Phys. Rev. B 90, 075202), on each method's anharmonic curves. All take HSE06's electron–phonon coupling with the bands within 26 meV of the edge, uncorrected for the cell's charge, and a point charge's Sommerfeld factor at HSE06's harmonic mean mass. That analysis is by our own code. There is no spin–orbit coupling, dispersion term, vibrational entropy or narrowing of the gap by vibrations.", "lab_check": {"result": "This kind missed most of the marks that were set before it was compared with measurements. Only its levels passed. The figures are HSE06's, mostly for Si, Ge and GaN, and no gate oxide or silicon nitride was checked.", "levels": "Passed in HSE06 and DD-r²SCAN, and missed in the other two. 55 of 57 were found, and missed by 0.13 eV on average (10% of the gap), and by up to 0.67. DD-r²SCAN's missed by 0.13, HISS's by 0.18 and r²SCAN's by 0.28. Differences within a host missed by 0.14 eV, which is 90% of their mean size, though those over 0.2 eV had the right sign in 93% of pairs. The only three in oxides (Ga₂O₃ and ZnO) were all about 0.4 eV too shallow (34 to 71% of their depth). HSE06's gaps of GaN and AlN are 8% too narrow, and the other hybrids' 5 to 16% too wide. Oxides' gaps may be further off.", "relaxation_energies": "Missed. 20 were too large by 0.17 eV on average (53% of the measured mean), as an offset and not a factor, and the other hybrids' were larger still. In GaN about 0.07 eV of that comes from how the measured ones are defined. Changes within a host were good to 28%, and those over 0.1 eV had the right sign in 96% of pairs. Ten phonon energies were 37% too low, largely as they leave out the ions beyond the cell.", "light": "Missed. All 16 energies were too low, by 0.45 eV on average (17%; DD-r²SCAN's missed by 12% and HISS's by 11%) and by up to 1.3 in ZnO, though changes over 0.2 eV within a host all had the right sign. Ten widths in GaN were within 11% on average, but their order was unreliable.", "cross_sections": "Missed badly. 30 of 44 got a value. The 16 that release under three times their relaxation energy were off by a median factor of 10, and by up to 10⁵. The other 14 were off by a median factor of about 6,000, and by up to 10¹⁰ or more, nearly all too low, as were all 7 at attractive centres.", "barriers": "Missed. The cross-sections' own had a value for only 11, which missed by 0.02 eV on average, or as much as their size. Of the 16 classical barriers on the curves, 8 were under 0.1 eV, and the rest were 0.12 to 2.3 eV. So a high barrier or a small cross-section here doesn't show that the real capture is slow."}, "known_error": "A random sample, of 69 levels of 25 defects, was repeated in HSE06 in a cell about twice as large, at one k-point. In gaps over 2 eV the levels moved by 0.3% of the gap on average, the relaxation energies by 1.5% of their mean and the barriers by 5% of theirs. In narrower gaps those were 1.3%, 7% and 27%, the last mostly in a few cases. Cross-sections typically moved under twofold, but at worst by over 10⁵ (in Ge). By the later, fuller set of those repeats, about one in nine distances between the minima, and one in seven Huang–Rhys factors, moved by 10% or more. Searching 26 crossings in all coordinates changed their barriers by about 20% of their mean, and lowered 5 by over 0.1 eV. In a small cell, VASP's HSE06 repeated 172 sums of the two relaxation energies to 0.3% of their mean in the wider gaps, and to 0.5% in the narrower. In one more it ended in another electronic state, and was 55% higher. A barrier that rests on an extended curve is rough. Searching 61 defects again, with three times the random moves, found a lower state at 7 of their 183 stable charges (4%).", "definitions": "Q is the mass-weighted distance along the straight line from the higher charge's minimum (x = 0) to the lower's (x = 1). A charge's relaxation energy is its energy at the other's structure above its own minimum. Its phonon energy is from the cell's curvature along Q about that minimum, and its Huang–Rhys factor counts the phonons in its relaxation. A barrier on the curves is the least classical energy at which the two states meet, with the carrier at its band's edge. Tunnelling or a crossing off the line can make a real activation energy far lower, and a repulsive centre's field adds to it. Marcus's is (released − λ)²/4λ, for the mean relaxation energy λ, where the two are within twofold. A capture is inverted if it releases more than the final charge's relaxation energy. Light's energies are vertical ones, between the level and that band's edge. They're given where they lie in the gap and both charges keep the carrier on the defect, and don't show that it glows. A width is at half height, for a Gaussian. It takes one vibration along the line for all those in the cell, and so is narrower than they would give wherever soft and stiff ones both take part. A cross-section is for direct capture by many phonons alone, into one final structure, and is the coefficient over √(3kT/m), with the density-of-states mass. It leaves out capture through excited or hydrogen-like states, other vibrations, Auger capture and light, so a real one can be far larger. The carrier is taken to be in its band, though many oxides trap holes by themselves. A host's atom between the sites, with an empty site beside it, has sometimes just swung aside by about 1 Å, with its bonds whole. A small v is a vacancy.", "notes_with_values_in_HSE06_unless_they_name_another_method": ["In this host HSE06 traps a hole with no defect, about 0.24 eV from its band's edge. So a defect binds one only by as much as its level is deeper than that.", "Some of these results are doubtful; see the notes after them."], "band_gap_eV": {"HSE06": 4.21, "DD-r²SCAN": 5.54, "HISS": 5.39, "r²SCAN": 3.02}, "level_above_valence_band_eV": {"HSE06": 2.22, "DD-r²SCAN": 3.07, "HISS": 2.9, "r²SCAN": 1.35}, "distance_between_the_minima_u½Å": {"HSE06": 2.49, "DD-r²SCAN": 2.52, "HISS": 2.59, "r²SCAN": 2.33}, "longest_move_of_an_atom_Å": {"HSE06": 0.19, "DD-r²SCAN": 0.2, "HISS": 0.21, "r²SCAN": 0.18}, "part_of_each_relaxation_energy_from_ions_beyond_the_cell_eV": 0.3, "states": [{"charge": -1, "net_spin_μB": 2, "structure_in_HSE06": "One Al lies between the sites, with 6 O at 1.91 to 1.98 Å. A 4-fold site of Ga is empty, 1.80 Å from the Al. A 4-fold site of Ga is empty, 1.80 Å from the Al. The two empty sites are 3.61 Å apart.", "relaxation_energy_eV": {"HSE06": 1.22, "DD-r²SCAN": 1.35, "HISS": 1.4, "r²SCAN": 0.85}, "phonon_energy_meV": {"HSE06": 36, "DD-r²SCAN": 37, "HISS": 37, "r²SCAN": 33}, "Huang_Rhys_factor": {"HSE06": 30.0, "DD-r²SCAN": 32.0, "HISS": 34.0, "r²SCAN": 20.0}}, {"charge": -2, "net_spin_μB": 1, "structure_in_HSE06": "One Al lies between the sites, with 6 O at 1.90 to 1.99 Å. A 4-fold site of Ga is empty, 1.80 Å from the Al. A 4-fold site of Ga is empty, 1.80 Å from the Al. The two empty sites are 3.61 Å apart.", "relaxation_energy_eV": {"HSE06": 1.24, "DD-r²SCAN": 1.38, "HISS": 1.43, "r²SCAN": 0.79}, "phonon_energy_meV": {"HSE06": 39, "DD-r²SCAN": 40, "HISS": 40, "r²SCAN": 36}, "Huang_Rhys_factor": {"HSE06": 28.0, "DD-r²SCAN": 31.0, "HISS": 32.0, "r²SCAN": 17.0}}], "electron_capture": {"reaction": "Al_Ga–v_Ga(-1) + e⁻ → Al_Ga–v_Ga(-2)", "centre": "repulsive", "energy_released_eV": {"HSE06": 1.99, "DD-r²SCAN": 2.47, "HISS": 2.49, "r²SCAN": 1.67}, "barrier_rests_on_an_extended_curve_in": "HSE06, DD-r²SCAN and HISS", "barrier_on_the_curves_eV": {"HSE06": 0.09}, "Marcus's_barrier_eV": {"HSE06": 0.12, "DD-r²SCAN": 0.23, "HISS": 0.2, "r²SCAN": 0.22}, "emitted_light_eV": {"HSE06": 0.75, "DD-r²SCAN": 1.09, "HISS": 1.06, "r²SCAN": 0.88}, "its_width_at_0_K_eV": {"DD-r²SCAN": 0.59, "HISS": 0.59, "r²SCAN": 0.42}, "absorbed_light_that_frees_the_carrier_eV": {"HSE06": 3.22, "DD-r²SCAN": 3.82, "HISS": 3.89, "r²SCAN": 2.52}, "direct_multiphonon_cross_section_at_300_K_cm²": {"HSE06": 2.4e-18, "DD-r²SCAN": 8.3e-20, "HISS": 1.4e-19, "r²SCAN": 1.3e-20}, "its_range_among_the_hybrids_in_decades": 1.5, "in_HSE06": {"coupling_eV_per_u½Å": 0.011, "coupling_taken_at": "Al_Ga–v_Ga(-2)", "Sommerfeld_factor_at_300_K": 0.029, "coefficient_at_300_K_cm³_per_s": 5.5e-11, "cross_section_cm²": {"150 K": 5e-19, "450 K": 5.9e-18}, "its_activation_energy_near_300_K_eV": 0.06}}, "hole_capture": {"reaction": "Al_Ga–v_Ga(-2) + h⁺ → Al_Ga–v_Ga(-1)", "centre": "attractive", "energy_released_eV": {"HSE06": 2.22, "DD-r²SCAN": 3.07, "HISS": 2.9, "r²SCAN": 1.35}, "barrier_rests_on_an_extended_curve_in": "HSE06, DD-r²SCAN, HISS and r²SCAN", "Marcus's_barrier_eV": {"HSE06": 0.2, "DD-r²SCAN": 0.53, "HISS": 0.39, "r²SCAN": 0.09}, "emitted_light_eV": {"HSE06": 0.99, "DD-r²SCAN": 1.72, "HISS": 1.5, "r²SCAN": 0.5}, "its_width_at_0_K_eV": {"HSE06": 0.53, "DD-r²SCAN": 0.58, "HISS": 0.6}, "absorbed_light_that_frees_the_carrier_eV": {"HSE06": 3.46, "DD-r²SCAN": 4.45, "HISS": 4.34, "r²SCAN": 2.14}, "doubts_on_the_cross_section": "An attractive centre often captures much faster through its hydrogen-like states.", "direct_multiphonon_cross_section_at_300_K_cm²": {"HSE06": 3.5e-17, "DD-r²SCAN": 9.8e-21, "HISS": 4.5e-19, "r²SCAN": 4.9e-16}, "its_range_among_the_hybrids_in_decades": 3.6, "in_HSE06": {"coupling_eV_per_u½Å": 0.011, "coupling_taken_at": "Al_Ga–v_Ga(-2)", "Sommerfeld_factor_at_300_K": 56.0, "coefficient_at_300_K_cm³_per_s": 2.1e-10, "cross_section_cm²": {"150 K": 2.1e-17, "450 K": 7.5e-17}, "its_activation_energy_near_300_K_eV": 0.04}}, "agreement_between_methods": {"the_level_lies": {"in the gap's upper half": "HSE06, DD-r²SCAN and HISS", "in the gap's lower half": "r²SCAN"}, "the_lower_barrier_on_the_curves_is": {"the electron's": "HSE06, DD-r²SCAN and HISS", "the hole's": "r²SCAN"}, "the_electron's_capture_is": {"inverted": "HSE06, DD-r²SCAN, HISS and r²SCAN"}, "the_hole's_capture_is": {"inverted": "HSE06, DD-r²SCAN, HISS and r²SCAN"}, "range_of_λ_among_the_hybrids_as_percent_of_its_mean": 14}, "atoms_in_HSE06": {"orbital_that_takes_the_carrier": "By Löwdin's projections at x = 0.5 and one k-point, which can make like atoms differ, it has 83% on O7 (mostly p), and 1% on the half of the atoms that is furthest from the defect.", "bonds_and_near_distances_that_change_most_Å_from_-1_to_-2": ["Ga2–O10 2.049 → 2.268", "Ga2–O7 1.972 → 1.811", "O7–Ga3 1.974 → 1.818", "Ga3–O12 2.022 → 2.175", "Ga4–O11 2.097 → 2.002", "O7–O2 3.065 → 3.151", "O9–Ga1 2.049 → 1.980", "O7–O3 3.058 → 3.125", "O2–O3 2.769 → 2.807"], "shortest_distances_between_a_vacancy's_neighbours_Å": ["O–O 2.77 → 2.76 (3.04 in the perfect crystal)", "O–O 2.77 → 2.81 (3.04 in the perfect crystal)", "O–O 2.88 → 2.89 (2.96 in the perfect crystal)", "O–O 2.88 → 2.89 (2.96 in the perfect crystal)", "O–O 2.88 → 2.90 (2.96 in the perfect crystal)", "O–O 2.88 → 2.90 (2.96 in the perfect crystal)"], "columns": "atom | place at x = 0, in Å from the defect's middle | move to x = 1, in Å | moments at x = 0 and 1, in μB | Bader charges likewise", "about_those_places": "The cell is periodic, and some of these atoms lie nearer to each other, or to the defect's middle, by their images in the next cell than by these places."}, "curves_in_HSE06": {"columns": "x | Q in u½Å | the cell's energy in eV above its own minimum, of Al_Ga–v_Ga(-1) | of Al_Ga–v_Ga(-2). Brackets mark a point that the curve leaves out, as one charge's electrons are changing their state there or before it, and a dash one that wasn't obtained.", "points": ["-1.60 | -4.00 | 2.631 | –", "-1.20 | -2.99 | 1.417 | –", "-0.80 | -1.99 | 0.607 | –", "-0.39 | -0.96 | 0.141 | (1.102)", "0.00 | 0.00 | 0.000 | (0.947)", "0.25 | 0.62 | 0.059 | 0.581", "0.50 | 1.25 | 0.235 | 0.265", "0.75 | 1.87 | 0.527 | 0.068", "1.00 | 2.49 | 0.926 | 0.000", "1.36 | 3.39 | (1.579) | 0.153", "1.71 | 4.26 | – | 0.618", "2.05 | 5.10 | – | 1.421", "2.38 | 5.94 | – | 2.626"]}, "host_crystal": {"primitive_cell_Å": ["0.0000 3.0398 0.0000", "-1.3888 0.0000 5.6410", "6.1283 -1.5199 0.0022"], "supercell_matrix": [[-2, -2, -1], [-4, 1, 0], [1, -1, -2]], "nearest_image_Å": 12.6, "means_over_directions_in_r²SCAN": {"optical_permittivity": 3.78, "static_permittivity": 11.0, "mean_longitudinal_optical_phonon_meV": 80}, "masses_of_one_band_and_valley_in_HSE06": {"electron": {"density_of_states": 0.27, "harmonic_mean": 0.27}, "hole": {"density_of_states": 3.7, "harmonic_mean": 3.6}}}, "notes_on_the_results": {"notes_with_values_in_HSE06_unless_they_name_another_method": ["In Al_Ga–v_Ga(-1), Al has left its site.", "This Al_Ga–v_Ga(-2) lies 0.18 eV above the lowest that was found at that charge, and so is metastable. The level between the two charges' lowest states is at 2.03 eV from the valence band's edge.", "In Al_Ga–v_Ga(-2), Al has left its site.", "In HSE06 the carrier changes its orbital on the defect between the minima. The curves keep to one orbital, so barriers beyond that change are less sure."]}, "run_times": ["HSE06 relaxation and search for lower electronic states in our DFT code, 4 runs (169 atoms): 38 to 59 s each on one H100.", "HSE06 in our DFT code: both charges' relaxations, the points of both curves, and the searches for lower electronic states (169 atoms): 272 s on one H100.", "HSE06 relaxation of the perfect supercell, and band edges in the primitive cell, in our DFT code (170 atoms): 19 s on one H200.", "HSE06 electron–phonon couplings with the band edges in our DFT code (169 atoms): 222 s on one H100.", "DD-r²SCAN in our DFT code: both charges' relaxations, the points of both curves, and the searches for lower electronic states (169 atoms): 429 s on one H100.", "DD-r²SCAN relaxation of the perfect supercell, and band edges in the primitive cell, in our DFT code (170 atoms): 17 s on one H200.", "HISS in our DFT code: both charges' relaxations, the points of both curves, and the searches for lower electronic states (169 atoms): 450 s on one H100.", "HISS relaxation of the perfect supercell, and band edges in the primitive cell, in our DFT code (170 atoms): 51 s on one H200.", "r²SCAN in our DFT code: both charges' relaxations, the points of both curves, and the searches for lower electronic states (169 atoms): 1,413 s on 32 vCPUs (AMD EPYC 9755).", "r²SCAN relaxation of the perfect supercell, and band edges in the primitive cell, in our DFT code (170 atoms): 20 s on 32 vCPUs (AMD EPYC)."]}